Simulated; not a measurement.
{"formula": "Zr0.25Hf0.75O2", "space_group": "P2_1/c", "property": "random alloy", "of": {"alloy": "Zr1-xHfxO2", "x": 0.75}, "method": {"name": "r²SCAN on a special quasirandom cell of 120 atoms, at 0 K and without the entropy of mixing; the gap is HSE06's without spin–orbit coupling, self-consistent on one k-point, plus what a dense mesh adds in the end members, and with degenerate band edges averaged", "program": "The DFT code, and icet 4.0 for the arrangement", "known_error": "In our tests on crystals other than halides to which it gave 4 to 6 eV, HSE06 missed 14 measured band gaps by 0.4 eV on average, nearly always too narrow, and 28 edges of absorption by as much, either way; in 15 alloys, mostly of tetrahedral semiconductors, its bowing was 0.2 eV off on average."}, "notes": ["A point with no name holds a band edge of an end member, and in the alloy may lie on a valley's slope.", "The distances are means over each shared site's 7 nearest atoms.", "The formation energy is relative to ω-Zr (lower in r²SCAN than its usual form), hcp Hf and O₂ molecules.", "Our list of phases has no other structure of this formula, so none was compared.", "Coordinates of k are in the reciprocal axes of the conventional cell."], "structure": {"cell": {"a": 5.126, "b": 5.19, "c": 5.308, "beta": 99.48}, "sites": [[{"Zr": 0.25, "Hf": 0.75}, "4e", 0.2239, 0.042, 0.2913], ["O", "4e", 0.0515, 0.7426, 0.5221], ["O", "4e", 0.431, 0.1679, 0.6546]], "relaxed_in": "r²SCAN", "starting_structure": "one between the relaxed ZrO2 and HfO2, both begun in the structure of ZrO2, which is a measured one from the Crystallography Open Database"}, "values": {"band_gap_eV": 5.49, "band_gap_with_spin_orbit_eV": 5.49, "gap_type": "indirect", "valence_top_at": "Γ", "conduction_bottom_at": "zone-boundary point k = (0.5, 0, 0)", "least_direct_gap_eV": 5.55, "gaps_to_the_conduction_edge_at_other_points_eV": {"near k = (0.45, 0, 0.14)": 5.51}, "bowing_at_this_x_eV": 0.42, "end_members_gaps_in_this_structure_eV": {"ZrO2": 5.21, "HfO2": 5.68}, "mixing_energy_meV_per_atom": 0.4, "interaction_parameter_eV_per_shared_site": 0.007, "formation_energy_eV_per_atom": -3.787, "density_g_per_cm3": 9.0, "volume_Å3_per_atom": 11.61, "volume_above_vegards_law_percent": 0.0, "mean_nearest_neighbour_distances_Å": {"Zr–O": 2.16, "Hf–O": 2.15}}, "ground_state": {"method": "r²SCAN", "program": "dft", "energy_above_hull_meV_per_atom": 0}, "notes_on_the_results": {"notes": ["The structure is the supercell's average, in ZrO2's symmetry, and the atoms lie up to 0.02 Å from its sites. A learned potential took the relaxation's first steps, and DFT finished it."]}, "run_times": {"this_property": ["r²SCAN single point, 6 runs (12 atoms): from 11 s (280 k-points) to 52 s (72 k-points, spin-polarised) on 4 vCPUs, summing to 2.2 min.", "r²SCAN relaxation, 2 runs (12 atoms, 72 k-points): 70 s (6 steps) and 83 s (7 steps) on 4 vCPUs.", "r²SCAN relaxation (120 atoms, 2×2×2 k-mesh, 5 steps): 21 min on 16 vCPUs (AMD EPYC).", "r²SCAN single point with band energies, 3 runs: from 5 s (12 atoms, 72 k-points, bands at 148 k-points) to 2.9 min (120 atoms, 1 k-point, bands at 4 k-points) on 16 vCPUs, summing to 3.2 min.", "r²SCAN single point with band energies, 7 runs (12 atoms): from 5 s to 16 s (both of those: 72 k-points, bands at 10 k-points) on 4 vCPUs, summing to 59 s.", "The learned potential PET-MAD, relaxations of the shaken end members, with the choice of their supercell (120 atoms): 38 s on 4 vCPUs (Intel Xeon).", "HSE06 single point with band energies, 4 runs (12 atoms, bands at 4 k-points): from 52 s to 81 s (both of those: 10 k-points) on 16 vCPUs (AMD EPYC), summing to 4.2 min.", "icet and the learned potential PET-MAD, search for a special quasirandom structure, and its relaxation to start DFT from (120 atoms): 51 s on 4 vCPUs (AMD EPYC).", "r²SCAN+SOC single point with band energies, 2 runs (12 atoms, 10 k-points, bands at 4 k-points): 40 to 71 s each on 4 vCPUs (AMD EPYC).", "HSE06 single point with unfolded bands (120 atoms, 1 k-point, bands at 4 k-points): 88 min on 16 vCPUs (AMD EPYC).", "Together these used 32 vCPU-hours.", "Its runs, timed or not, include those on its pure end members."]}}